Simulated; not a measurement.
{"series": "On oxides, a metal atom takes as many dmae as its valence", "what_changes": "the surface", "about": "These values are gathered from the members' own records, and the series may have further members that aren't given here. A pair of members is compared in the methods that have both. The methods disagree on it if two put it in opposite orders, each by more than any stated margin, and it's otherwise too close to tell if one is within that margin. Signs are counted likewise. A percentage is null where the mean size is within the margin. Agreement between methods doesn't show that they're right.", "quantities": [{"quantity": "the energy to take up the last ligand from its acid, in eV", "methods_and_checks": ["A model of a step in thermal atomic layer etching. Materials and reagents are varied systematically, so this pair needn't be a known or workable etch. Each value is the energy of its equation's right side less the left, so a large positive one is a very unfavourable step. What isn't in square brackets is a gas. Each gas is the one written molecule, though some would condense or form dimers, as those of Al and Ga do strongly. Plane-wave PAW DFT, with no zero-point terms. Learned potentials proposed the structures, r²SCAN+rVV10 converged them, and any other method is a single point on those. RPBE has no dispersion term, so can put a state that dispersion binds, as it does a large adsorbed molecule, far too high. This sort missed our check against whether acetylacetone etches oxide powders continuously, a little or not at all, which tests only an order. Over 9 cases, the energy of an atom's whole removal from one flat face in r²SCAN+rVV10 put 7 of 20 like pairs (35%) in the measured order, where the mark was 75% and chance gives 50%. So these energies alone don't tell which oxides an acid etches. No other acid was tested. Split afterwards, 4 of 6 pairs of one valence were right, but only 3 of the other 14. The likely reason is that these energies lack the entropy of the gas that is used up, and so favour a metal that takes more ligands. With two or more ligands on the atom, one search alone can miss a far lower form. "], "members": [{"member": "bare MgO(100)", "note": "[Mg with 1 dmae, 1 H] + Hdmae → [Mg with 2 dmae, 2 H]. dmae is 2-dimethylaminoethoxide. By a learned potential, the surface with 2 dmae on its Mg atom and 2 H on its O atoms is metastable by about 0.4 eV. Its own record lists a doubt.", "r²SCAN+rVV10": -1.14, "HSE06-D3(BJ)": -1.25, "rev-vdW-DF2": -0.88, "RPBE": 0.4, "ωB97M-V": -1.18}, {"member": "bare bixbyite In₂O₃(111)", "note": "[In with 2 dmae, 2 H] + Hdmae → [In with 3 dmae, 3 H]. With 2 dmae, 1 of the surface's own O has changed site. That state's energy includes this, on which the methods can differ much. dmae is 2-dimethylaminoethoxide. By a learned potential, the surface with 2 dmae on its In atom and 2 H on its O atoms is metastable by about 1.2 eV. Its own record lists a doubt.", "r²SCAN+rVV10": -0.43, "HSE06-D3(BJ)": -0.35, "rev-vdW-DF2": -0.31, "RPBE": 1.08}, {"member": "bare bixbyite Y₂O₃(111)", "note": "[Y with 2 dmae, 2 H] + Hdmae → [Y with 3 dmae, 3 H]. With 2 dmae, 2 of the surface's own O have changed site. That state's energy includes this, on which the methods can differ much. With 3 dmae, 3 of the surface's own O have changed site. That state's energy includes this, on which the methods can differ much. dmae is 2-dimethylaminoethoxide. By a learned potential, the surface with 2 dmae on its Y atom and 2 H on its O atoms is metastable by about 1.0 eV.", "r²SCAN+rVV10": -2.01, "HSE06-D3(BJ)": -1.94, "rev-vdW-DF2": -1.69, "RPBE": -0.2, "ωB97M-V": -2.14}, {"member": "bare wurtzite ZnO(10-10)", "note": "[Zn with 1 dmae, 1 H] + Hdmae → [Zn with 2 dmae, 2 H]. With 1 dmae, 1 of the surface's own O has changed site. That state's energy includes this, on which the methods can differ much. With 2 dmae, 1 of the surface's own O has changed site. That state's energy includes this, on which the methods can differ much. dmae is 2-dimethylaminoethoxide. Its own record lists a doubt.", "r²SCAN+rVV10": -2.34, "HSE06-D3(BJ)": -2.26, "rev-vdW-DF2": -2.01, "RPBE": -0.6, "ωB97M-V": -2.42}, {"member": "bare α-Al₂O₃(0001)", "note": "[Al with 2 dmae, 2 H] + Hdmae → [Al with 3 dmae, 3 H]. With 2 dmae, the Al atom has moved 3.0 Å from its site. With 3 dmae, the Al atom has moved 5.6 Å from its site. dmae is 2-dimethylaminoethoxide. Its own record lists a doubt.", "r²SCAN+rVV10": -2.72, "HSE06-D3(BJ)": -2.8, "rev-vdW-DF2": -2.44, "RPBE": -0.99, "ωB97M-V": -2.76}, {"member": "bare β-Ga₂O₃(010)", "note": "[Ga with 2 dmae, 2 H] + Hdmae → [Ga with 3 dmae, 3 H]. With 2 dmae, 1 of the surface's own O has changed site. That state's energy includes this, on which the methods can differ much. With 3 dmae, 1 of the surface's own O has changed site. That state's energy includes this, on which the methods can differ much. dmae is 2-dimethylaminoethoxide. By a learned potential, the surface with 3 dmae on its Ga atom and 3 H on its O atoms is metastable by about 0.7 eV. The whole face can rebuild to a lower form. Its own record lists a doubt.", "r²SCAN+rVV10": -1.48, "HSE06-D3(BJ)": -1.23, "rev-vdW-DF2": -1.15, "RPBE": 0.78, "ωB97M-V": -1.54}], "agreement": {"margin": 0.03, "all methods but RPBE": {"on_each_member's_sign": {"agree": 6, "disagree": 0}, "on_each_pair's_order": {"agree": 14, "disagree": 0, "too_close_to_tell": 1}}, "all methods": {"on_each_member's_sign": {"agree": 3, "disagree": 3}, "on_each_pair's_order": {"agree": 14, "disagree": 1}}, "HSE06-D3(BJ) against r²SCAN+rVV10": {"on_each_member's_sign": {"agree": 6, "disagree": 0}, "on_each_pair's_order": {"agree": 14, "disagree": 0, "too_close_to_tell": 1}, "mean_difference": 0.0483, "mean_absolute_difference_as_percent_of_the_mean_size": 6.6, "mean_absolute_difference_in_changes_between_members_as_percent_of_their_mean_size": 14.7}, "rev-vdW-DF2 against r²SCAN+rVV10": {"on_each_member's_sign": {"agree": 6, "disagree": 0}, "on_each_pair's_order": {"agree": 15, "disagree": 0}, "mean_difference": 0.273, "mean_absolute_difference_as_percent_of_the_mean_size": 16.2, "mean_absolute_difference_in_changes_between_members_as_percent_of_their_mean_size": 8.3}, "ωB97M-V against r²SCAN+rVV10": {"on_each_member's_sign": {"agree": 5, "disagree": 0}, "on_each_pair's_order": {"agree": 10, "disagree": 0}, "mean_difference": -0.07, "mean_absolute_difference_as_percent_of_the_mean_size": 3.6, "mean_absolute_difference_in_changes_between_members_as_percent_of_their_mean_size": 5.5}, "RPBE against r²SCAN+rVV10": {"on_each_member's_sign": {"agree": 3, "disagree": 3}, "on_each_pair's_order": {"agree": 14, "disagree": 1}, "mean_difference": 1.76, "mean_absolute_difference_as_percent_of_the_mean_size": 104.6, "mean_absolute_difference_in_changes_between_members_as_percent_of_their_mean_size": 29.3}}}, {"quantity": "the energy for the atom to leave with its ligands, in eV", "methods_and_checks": ["A model of a step in thermal atomic layer etching. Materials and reagents are varied systematically, so this pair needn't be a known or workable etch. Each value is the energy of its equation's right side less the left, so a large positive one is a very unfavourable step. What isn't in square brackets is a gas. Each gas is the one written molecule, though some would condense or form dimers, as those of Al and Ga do strongly. Plane-wave PAW DFT, with no zero-point terms. Learned potentials proposed the structures, r²SCAN+rVV10 converged them, and any other method is a single point on those. RPBE has no dispersion term, so can put a state that dispersion binds, as it does a large adsorbed molecule, far too high. This sort missed our check against whether acetylacetone etches oxide powders continuously, a little or not at all, which tests only an order. Over 9 cases, the energy of an atom's whole removal from one flat face in r²SCAN+rVV10 put 7 of 20 like pairs (35%) in the measured order, where the mark was 75% and chance gives 50%. So these energies alone don't tell which oxides an acid etches. No other acid was tested. Split afterwards, 4 of 6 pairs of one valence were right, but only 3 of the other 14. The likely reason is that these energies lack the entropy of the gas that is used up, and so favour a metal that takes more ligands. With two or more ligands on the atom, one search alone can miss a far lower form. "], "members": [{"member": "bare MgO(100)", "note": "[Mg with 2 dmae, 2 H] → [vacancy, 2 H] + Mg(dmae)₂. By a learned potential, the surface with 2 dmae on its Mg atom and 2 H on its O atoms is metastable by about 0.4 eV. Its own record lists a doubt.", "r²SCAN+rVV10": 3.57, "HSE06-D3(BJ)": 4.12, "rev-vdW-DF2": 3.02, "RPBE": 0.81, "ωB97M-V": 3.61}, {"member": "bare bixbyite In₂O₃(111)", "note": "[In with 3 dmae, 3 H] → [vacancy, 3 H] + In(dmae)₃. By a learned potential, the surface with 3 dmae on its In atom and 3 H on its O atoms is metastable by about 0.6 eV. Its own record lists a doubt.", "r²SCAN+rVV10": 4.04, "HSE06-D3(BJ)": 3.96, "rev-vdW-DF2": 3.16, "RPBE": -0.17, "ωB97M-V": 4.12}, {"member": "bare bixbyite Y₂O₃(111)", "note": "[Y with 3 dmae, 3 H] → [vacancy, 3 H] + Y(dmae)₃. With 3 dmae, 3 of the surface's own O have changed site. That state's energy includes this, on which the methods can differ much. By a learned potential, the surface with 3 dmae on its Y atom and 3 H on its O atoms is metastable by about 0.9 eV.", "r²SCAN+rVV10": 6.82, "HSE06-D3(BJ)": 6.97, "rev-vdW-DF2": 6.02, "RPBE": 2.73, "ωB97M-V": 7.25}, {"member": "bare wurtzite ZnO(10-10)", "note": "[Zn with 2 dmae, 2 H] → [vacancy, 2 H] + Zn(dmae)₂. With 2 dmae, 1 of the surface's own O has changed site. That state's energy includes this, on which the methods can differ much. Its own record lists a doubt.", "r²SCAN+rVV10": 4.69, "HSE06-D3(BJ)": 4.65, "rev-vdW-DF2": 4.0, "RPBE": 1.49, "ωB97M-V": 4.83}, {"member": "bare α-Al₂O₃(0001)", "note": "[Al with 3 dmae, 3 H] → [vacancy, 3 H] + Al(dmae)₃. With 3 dmae, the Al atom has moved 5.6 Å from its site. Its own record lists a doubt.", "r²SCAN+rVV10": 7.53, "HSE06-D3(BJ)": 7.93, "rev-vdW-DF2": 6.86, "RPBE": 3.69, "ωB97M-V": 7.71}, {"member": "bare β-Ga₂O₃(010)", "note": "[Ga with 3 dmae, 3 H] → [vacancy, 3 H] + Ga(dmae)₃. With 3 dmae, 1 of the surface's own O has changed site. That state's energy includes this, on which the methods can differ much. Around the vacancy, 1 of the surface's own O has changed site. That state's energy includes this, on which the methods can differ much. By a learned potential, the surface with 3 dmae on its Ga atom and 3 H on its O atoms is metastable by about 0.7 eV. The whole face can rebuild to a lower form. Its own record lists a doubt.", "r²SCAN+rVV10": 5.31, "HSE06-D3(BJ)": 5.04, "rev-vdW-DF2": 4.27, "RPBE": 0.06, "ωB97M-V": 5.51}], "agreement": {"margin": 0.03, "all methods but RPBE": {"on_each_member's_sign": {"agree": 6, "disagree": 0}, "on_each_pair's_order": {"agree": 14, "disagree": 1}}, "all methods": {"on_each_member's_sign": {"agree": 5, "disagree": 1}, "on_each_pair's_order": {"agree": 12, "disagree": 3}}, "HSE06-D3(BJ) against r²SCAN+rVV10": {"on_each_member's_sign": {"agree": 6, "disagree": 0}, "on_each_pair's_order": {"agree": 14, "disagree": 1}, "mean_difference": 0.118, "mean_absolute_difference_as_percent_of_the_mean_size": 4.7, "mean_absolute_difference_in_changes_between_members_as_percent_of_their_mean_size": 19.9}, "rev-vdW-DF2 against r²SCAN+rVV10": {"on_each_member's_sign": {"agree": 6, "disagree": 0}, "on_each_pair's_order": {"agree": 15, "disagree": 0}, "mean_difference": -0.772, "mean_absolute_difference_as_percent_of_the_mean_size": 14.5, "mean_absolute_difference_in_changes_between_members_as_percent_of_their_mean_size": 11.1}, "ωB97M-V against r²SCAN+rVV10": {"on_each_member's_sign": {"agree": 6, "disagree": 0}, "on_each_pair's_order": {"agree": 15, "disagree": 0}, "mean_difference": 0.178, "mean_absolute_difference_as_percent_of_the_mean_size": 3.3, "mean_absolute_difference_in_changes_between_members_as_percent_of_their_mean_size": 8.2}, "RPBE against r²SCAN+rVV10": {"on_each_member's_sign": {"agree": 5, "disagree": 1}, "on_each_pair's_order": {"agree": 12, "disagree": 3}, "mean_difference": -3.89, "mean_absolute_difference_as_percent_of_the_mean_size": 73.1, "mean_absolute_difference_in_changes_between_members_as_percent_of_their_mean_size": 54.7}}}, {"quantity": "the energy of the whole removal from this site, in eV", "methods_and_checks": ["A model of a step in thermal atomic layer etching. Materials and reagents are varied systematically, so this pair needn't be a known or workable etch. Each value is the energy of its equation's right side less the left, so a large positive one is a very unfavourable step. What isn't in square brackets is a gas. Each gas is the one written molecule, though some would condense or form dimers, as those of Al and Ga do strongly. Plane-wave PAW DFT, with no zero-point terms. Learned potentials proposed the structures, r²SCAN+rVV10 converged them, and any other method is a single point on those. RPBE has no dispersion term, so can put a state that dispersion binds, as it does a large adsorbed molecule, far too high. This sort missed our check against whether acetylacetone etches oxide powders continuously, a little or not at all, which tests only an order. Over 9 cases, the energy of an atom's whole removal from one flat face in r²SCAN+rVV10 put 7 of 20 like pairs (35%) in the measured order, where the mark was 75% and chance gives 50%. So these energies alone don't tell which oxides an acid etches. No other acid was tested. Split afterwards, 4 of 6 pairs of one valence were right, but only 3 of the other 14. The likely reason is that these energies lack the entropy of the gas that is used up, and so favour a metal that takes more ligands. With two or more ligands on the atom, one search alone can miss a far lower form. "], "members": [{"member": "bare MgO(100)", "note": "[surface] + 2 Hdmae → [vacancy, 2 H] + Mg(dmae)₂. Its own record lists a doubt.", "r²SCAN+rVV10": 1.31, "HSE06-D3(BJ)": 1.63, "rev-vdW-DF2": 1.29, "RPBE": 1.52, "ωB97M-V": 1.38}, {"member": "bare bixbyite In₂O₃(111)", "note": "[surface] + 3 Hdmae → [vacancy, 3 H] + In(dmae)₃. Its own record lists a doubt.", "r²SCAN+rVV10": -0.38, "HSE06-D3(BJ)": -0.12, "rev-vdW-DF2": -0.23, "RPBE": 0.75, "ωB97M-V": -0.33}, {"member": "bare bixbyite Y₂O₃(111)", "note": "[surface] + 3 Hdmae → [vacancy, 3 H] + Y(dmae)₃.", "r²SCAN+rVV10": -0.36, "HSE06-D3(BJ)": -0.12, "rev-vdW-DF2": -0.3, "RPBE": 0.29, "ωB97M-V": -0.28}, {"member": "bare wurtzite ZnO(10-10)", "note": "[surface] + 2 Hdmae → [vacancy, 2 H] + Zn(dmae)₂. Its own record lists a doubt.", "r²SCAN+rVV10": -0.24, "HSE06-D3(BJ)": -0.05, "rev-vdW-DF2": -0.28, "RPBE": -0.06, "ωB97M-V": -0.23}, {"member": "bare α-Al₂O₃(0001)", "note": "[surface] + 3 Hdmae → [vacancy, 3 H] + Al(dmae)₃. Its own record lists a doubt.", "r²SCAN+rVV10": -2.25, "HSE06-D3(BJ)": -1.85, "rev-vdW-DF2": -1.99, "RPBE": -0.9, "ωB97M-V": -2.17}, {"member": "bare β-Ga₂O₃(010)", "note": "[surface] + 3 Hdmae → [vacancy, 3 H] + Ga(dmae)₃. Around the vacancy, 1 of the surface's own O has changed site. That state's energy includes this, on which the methods can differ much. The whole face can rebuild to a lower form. Its own record lists a doubt.", "r²SCAN+rVV10": -3.56, "HSE06-D3(BJ)": -3.31, "rev-vdW-DF2": -3.23, "RPBE": -2.35, "ωB97M-V": -3.51}], "agreement": {"margin": 0.03, "all methods but RPBE": {"on_each_member's_sign": {"agree": 6, "disagree": 0}, "on_each_pair's_order": {"agree": 12, "disagree": 2, "too_close_to_tell": 1}}, "all methods": {"on_each_member's_sign": {"agree": 4, "disagree": 2}, "on_each_pair's_order": {"agree": 12, "disagree": 3}}, "HSE06-D3(BJ) against r²SCAN+rVV10": {"on_each_member's_sign": {"agree": 6, "disagree": 0}, "on_each_pair's_order": {"agree": 14, "disagree": 0, "too_close_to_tell": 1}, "mean_difference": 0.277, "mean_absolute_difference_as_percent_of_the_mean_size": 20.5, "mean_absolute_difference_in_changes_between_members_as_percent_of_their_mean_size": 4.3}, "rev-vdW-DF2 against r²SCAN+rVV10": {"on_each_member's_sign": {"agree": 6, "disagree": 0}, "on_each_pair's_order": {"agree": 12, "disagree": 1, "too_close_to_tell": 2}, "mean_difference": 0.123, "mean_absolute_difference_as_percent_of_the_mean_size": 10.6, "mean_absolute_difference_in_changes_between_members_as_percent_of_their_mean_size": 9.1}, "ωB97M-V against r²SCAN+rVV10": {"on_each_member's_sign": {"agree": 6, "disagree": 0}, "on_each_pair's_order": {"agree": 14, "disagree": 0, "too_close_to_tell": 1}, "mean_difference": 0.0567, "mean_absolute_difference_as_percent_of_the_mean_size": 4.2, "mean_absolute_difference_in_changes_between_members_as_percent_of_their_mean_size": 1.5}, "RPBE against r²SCAN+rVV10": {"on_each_member's_sign": {"agree": 4, "disagree": 2}, "on_each_pair's_order": {"agree": 12, "disagree": 2, "too_close_to_tell": 1}, "mean_difference": 0.788, "mean_absolute_difference_as_percent_of_the_mean_size": 58.4, "mean_absolute_difference_in_changes_between_members_as_percent_of_their_mean_size": 30.7}}}, {"quantity": "the energy of the whole removal from the bulk crystal, in eV", "methods_and_checks": ["A model of a step in thermal atomic layer etching. Materials and reagents are varied systematically, so this pair needn't be a known or workable etch. Each value is the energy of its equation's right side less the left, so a large positive one is a very unfavourable step. What isn't in square brackets is a gas. Each gas is the one written molecule, though some would condense or form dimers, as those of Al and Ga do strongly. Plane-wave PAW DFT, with no zero-point terms. Learned potentials proposed the structures, r²SCAN+rVV10 converged them, and any other method is a single point on those. RPBE has no dispersion term, so can put a state that dispersion binds, as it does a large adsorbed molecule, far too high. This sort missed our check against whether acetylacetone etches oxide powders continuously, a little or not at all, which tests only an order. Over 9 cases, the energy of an atom's whole removal from one flat face in r²SCAN+rVV10 put 7 of 20 like pairs (35%) in the measured order, where the mark was 75% and chance gives 50%. So these energies alone don't tell which oxides an acid etches. No other acid was tested. Split afterwards, 4 of 6 pairs of one valence were right, but only 3 of the other 14. The likely reason is that these energies lack the entropy of the gas that is used up, and so favour a metal that takes more ligands. With two or more ligands on the atom, one search alone can miss a far lower form. "], "members": [{"member": "bare MgO(100)", "note": "[Mg's share of the crystal] + 2 Hdmae → Mg(dmae)₂ + H₂O. It doesn't depend on the face. Its own record lists a doubt.", "r²SCAN+rVV10": 1.76, "HSE06-D3(BJ)": 1.99, "rev-vdW-DF2": 1.55, "RPBE": 1.3, "ωB97M-V": 1.77}, {"member": "bare bixbyite In₂O₃(111)", "note": "[In's share of the crystal] + 3 Hdmae → In(dmae)₃ + 1.5 H₂O. It doesn't depend on the face. Its own record lists a doubt.", "r²SCAN+rVV10": 0.86, "HSE06-D3(BJ)": 1.02, "rev-vdW-DF2": 0.69, "RPBE": 1.07, "ωB97M-V": 0.85}, {"member": "bare bixbyite Y₂O₃(111)", "note": "[Y's share of the crystal] + 3 Hdmae → Y(dmae)₃ + 1.5 H₂O. It doesn't depend on the face.", "r²SCAN+rVV10": 1.05, "HSE06-D3(BJ)": 1.28, "rev-vdW-DF2": 0.95, "RPBE": 1.17, "ωB97M-V": 1.1}, {"member": "bare wurtzite ZnO(10-10)", "note": "[Zn's share of the crystal] + 2 Hdmae → Zn(dmae)₂ + H₂O. It doesn't depend on the face. Its own record lists a doubt.", "r²SCAN+rVV10": 1.01, "HSE06-D3(BJ)": 1.11, "rev-vdW-DF2": 0.82, "RPBE": 0.7, "ωB97M-V": 1.03}, {"member": "bare α-Al₂O₃(0001)", "note": "[Al's share of the crystal] + 3 Hdmae → Al(dmae)₃ + 1.5 H₂O. It doesn't depend on the face. Its own record lists a doubt.", "r²SCAN+rVV10": 0.67, "HSE06-D3(BJ)": 0.92, "rev-vdW-DF2": 0.57, "RPBE": 0.8, "ωB97M-V": 0.67}, {"member": "bare β-Ga₂O₃(010)", "note": "[Ga's share of the crystal] + 3 Hdmae → Ga(dmae)₃ + 1.5 H₂O. It doesn't depend on the face. Its own record lists a doubt.", "r²SCAN+rVV10": 0.42, "HSE06-D3(BJ)": 0.57, "rev-vdW-DF2": 0.3, "RPBE": 0.57, "ωB97M-V": 0.43}], "agreement": {"margin": 0.03, "all methods but RPBE": {"on_each_member's_sign": {"agree": 6, "disagree": 0}, "on_each_pair's_order": {"agree": 15, "disagree": 0}}, "all methods": {"on_each_member's_sign": {"agree": 6, "disagree": 0}, "on_each_pair's_order": {"agree": 13, "disagree": 2}}, "HSE06-D3(BJ) against r²SCAN+rVV10": {"on_each_member's_sign": {"agree": 6, "disagree": 0}, "on_each_pair's_order": {"agree": 15, "disagree": 0}, "mean_difference": 0.187, "mean_absolute_difference_as_percent_of_the_mean_size": 19.4, "mean_absolute_difference_in_changes_between_members_as_percent_of_their_mean_size": 13.3}, "rev-vdW-DF2 against r²SCAN+rVV10": {"on_each_member's_sign": {"agree": 6, "disagree": 0}, "on_each_pair's_order": {"agree": 15, "disagree": 0}, "mean_difference": -0.148, "mean_absolute_difference_as_percent_of_the_mean_size": 15.4, "mean_absolute_difference_in_changes_between_members_as_percent_of_their_mean_size": 10.9}, "ωB97M-V against r²SCAN+rVV10": {"on_each_member's_sign": {"agree": 6, "disagree": 0}, "on_each_pair's_order": {"agree": 15, "disagree": 0}, "mean_difference": 0.0133, "mean_absolute_difference_as_percent_of_the_mean_size": 1.7, "mean_absolute_difference_in_changes_between_members_as_percent_of_their_mean_size": 4.5}, "RPBE against r²SCAN+rVV10": {"on_each_member's_sign": {"agree": 6, "disagree": 0}, "on_each_pair's_order": {"agree": 13, "disagree": 2}, "mean_difference": -0.0267, "mean_absolute_difference_as_percent_of_the_mean_size": 23.9, "mean_absolute_difference_in_changes_between_members_as_percent_of_their_mean_size": 59.3}}}]}